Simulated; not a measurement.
{"formula": "Ta2TeS3", "space_group": "Imm2", "property": "orbital make-up of the electronic states", "method": {"name": "r²SCAN+rVV10, with Löwdin's projections of the states", "program": "our DFT code", "known_error": "In our tests on 61 crystals, our DFT code and VASP agreed within 0.05 eV on a centre and 1 point on a share nine times in ten, but another choice of orbitals often changes a share by 10 to 60% of itself, and typically moves a centre by 0.1 eV, or by 0.3 for an early metal's d and 0.7 for a metal's p."}, "notes": ["Our DFT code projects the states on free atoms' orbitals, made orthogonal by Löwdin's method, and our own script averages over energy, so counts and shares are approximate.", "A shell's centre is the mean energy of the middle 80% of its filled states, over all its element's atoms, and its marks are the means around their 10% and 90% points. Its count includes its share of the bonds, so a formally empty shell has one too.", "Energies are from the Fermi level, and states are counted down to −17 eV. A shell may have gaps between its marks, so its centre is a mean and needn't be a level. Weight in a distant band can pull a mark far out, and the centre too.", "Densities of states are of both spins, and are converged to about 5%, except beside narrow peaks and in dips. Those at the Fermi level are averaged over about 0.1 eV, so beside a steep edge they take in its tail.", "The rest of the states lies in shells that aren't named, such as most elements' outer s, or in no orbital, as between the atoms. Most metals' empty p shells aren't projected on, so their neighbours' counts and shares take in part of that weight.", "These states are calculated without spin–orbit coupling, which would split Ta 5d and Te 5p."], "structure": {"cell": {"a": 3.366, "b": 26.246, "c": 5.881}, "sites": [["Ta", "2a", 0, 0, 0], ["Ta", "2b", 0, 0.5, 0.0178], ["Ta", "4d", 0, 0.2506, 0.0116], ["Te", "4d", 0, 0.3267, 0.6814], ["S", "4d", 0, 0.0574, 0.3396], ["S", "4d", 0, 0.1944, 0.678], ["S", "4d", 0, 0.4405, 0.3426]], "relaxed_in": "r²SCAN+rVV10", "starting_structure": "a calculated one, made by putting other elements into a structure from the Materials Project or the Crystallography Open Database and relaxing it with the learned potential PET-OMat"}, "values": {"filled_shells": {"Ta 5d": {"electrons_per_atom": 3.9, "centre_eV": null, "lower_mark_eV": null, "upper_mark_eV": -0.3}, "Te 5s": {"electrons_per_atom": 1.8, "centre_eV": -11.06, "lower_mark_eV": -12.0, "upper_mark_eV": -6.1}, "Te 5p": {"electrons_per_atom": 4.0, "centre_eV": -2.76, "lower_mark_eV": -5.5, "upper_mark_eV": -0.9}, "S 3p": {"electrons_per_atom": 4.4, "centre_eV": -3.52, "lower_mark_eV": -5.5, "upper_mark_eV": -1.4}}, "states_at_the_fermi_level_per_eV_per_atom": 0.62, "mean_states_per_eV_per_atom_in_ranges_from_the_fermi_level": {"−1.5 to 0 eV": 0.53, "−0.3 to 0 eV": 0.71, "0 to 0.3 eV": 0.52, "0 to 1.5 eV": 0.22}, "shares_at_the_fermi_level_percent": {"Ta 5d": 70, "S 3p": 14, "Te 5p": 10, "the rest": 5}, "states_at_the_fermi_level_per_eV_per_atom_of_its_element": {"Ta 5d": 1.29, "Te 5s": 0.014, "Te 5p": 0.38, "S 3p": 0.18}}, "ground_state": {"method": "r²SCAN+rVV10", "program": "our DFT code", "energy_above_hull_meV_per_atom": 66, "magnetic_order": "none"}, "notes_on_the_results": {"notes": ["Part of Ta 5d lies far down, among the s bands, which pull its lower mark down to −9.1 eV, and can pull its centre too, which comes out at −3.09 eV, so neither is given as a value.", "Within 1.5 eV of the Fermi level the density of states, per eV and atom and averaged over about 0.1 eV, is highest (0.79) at −0.30 eV. It stays above half of that from −0.47 to +0.47 eV. Within 1.5 eV of the Fermi level it is lowest (0.009) at the upper end of that range."]}, "run_times": {"this_property": ["Our DFT code, r²SCAN+rVV10 single point with density of states, 2 runs (12 atoms, 20×20×20 k-mesh for the density of states, spin-polarised): 10 min (11×11×11 k-mesh) and 21 min (16×16×16 k-mesh) on 16 vCPUs (AMD EPYC)."]}}